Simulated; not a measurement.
{"formula": "Fe3GaN", "space_group": "Cmcm", "property": "magnetic ground state among collinear orders", "method": {"name": "r²SCAN", "program": "dft", "known_error": "On metals of V to Ni other than oxides and halides in our tests, it told rightly whether a magnet has a net moment or is an antiferromagnet in 82 of 96, made strong magnets' net moments 14% too large on average, and gave moments to 13 of 22 that have no magnetic order. Its competing phases and elements may have used any of our builds. Put on one zero, their energies agreed within 0.13 meV per atom in nine of ten, but about one magnetic run in fifty ended in another state."}, "notes": ["The moments are spins alone, and a site's is that within a sphere whose radius is about 0.4 of its atom's shortest bond.", "A label such as Fe1 counts that element's sites, in the structure's order.", "Moments that are too large can reverse the polarisation's sign, as they do in iron.", "In our tests r²SCAN made most magnetic metals' net moments too large, a few by over half. A weak moment can be several times too large, and even a large one may not be real.", "r²SCAN puts the magnetic metals Cr, Fe and Co too low in energy beside many of their compounds, so this crystal's energy above the hull may be too high."], "caution": "Some of these results are doubtful; see the notes after them.", "values": {"magnetic_order": "ferrimagnetic", "kind_of_order_is_decided_in_this_method": true, "net_moment_μB_per_formula_unit": 2.46, "magnetisation_T": 0.51, "site_moments_μB": {"Fe1": -2.6, "Fe2": 2.44, "Ga": -0.04, "N": 0.06}, "spin_polarisation_at_fermi_level_percent": -21, "list_of_orders": [{"order": "the ground state's order (spins opposed in none of the Fe2–Fe2 pairs at 2.61 Å, all of the Fe1–Fe2 pairs at 2.81 Å, none of the Fe2–Fe2 pairs at 3.92 Å and none of the Fe1–Fe1 pairs at 4.07 Å)", "energy_meV_per_magnetic_atom": -63}, {"order": "parallel spins", "energy_meV_per_magnetic_atom": 0}, {"order": "spins opposed in all of the Fe2–Fe2 pairs at 2.61 Å, none of the Fe1–Fe2 pairs at 2.81 Å, none of the Fe2–Fe2 pairs at 3.92 Å and none of the Fe1–Fe1 pairs at 4.07 Å", "energy_meV_per_magnetic_atom": 58}, {"order": "spins opposed in all of the Fe2–Fe2 pairs at 2.61 Å, all of the Fe1–Fe2 pairs at 2.81 Å, all of the Fe2–Fe2 pairs at 3.92 Å and all of the Fe1–Fe1 pairs at 4.07 Å", "energy_meV_per_magnetic_atom": 114}]}, "structure": {"cell": {"a": 2.738, "b": 10.013, "c": 8.126}, "sites": [["Fe", "4c", 0, 0.0135, 0.25], ["Fe", "8f", 0, 0.3601, 0.0148], ["Ga", "4c", 0, 0.752, 0.25], ["N", "4a", 0, 0, 0]], "relaxed_in": "r²SCAN", "starting_structure": "a calculated one from the Alexandria database"}, "ground_state": {"method": "r²SCAN", "program": "dft", "energy_above_hull_meV_per_atom": 218}, "notes_on_the_results": {"notes": ["By their coarse meshes of k-points, the list's energies can be several meV off.", "The polarisation is averaged over about 0.1 eV, and is negative since it favours the minority spin.", "Another structure of this formula, one from the Materials Project in space group R-3m, lies 43 meV per atom below the crystal.", "Spins are parallel out to 2.74 Å, and opposed in all of the Fe1–Fe2 pairs at 2.81 Å and in none of the Fe2–Fe2 pairs at 2.81 Å. The pairs that N bridges at over 140° are Fe–N–Fe at 3.92 Å (180°) and 4.07 Å (180°), all parallel.", "This is the lowest state found from 34 collinear starts. The list's distances and energies, per Fe, are from rougher runs with fewer k-points, on one structure close to the final one. With the two compared states relaxed and with the full k-points, this state lies 42 meV per Fe below parallel spins. The list leaves out further states, from +93 up."]}}